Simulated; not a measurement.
{"formula": "Ca4RuIn", "space_group": "C2/c", "property": "plasma frequency and Fermi velocity", "method": {"name": "r²SCAN", "program": "The DFT code and BoltzTraP2 26.3.1", "known_error": "In our tests on 28 metals, its plasma frequencies missed the measured ones by 13% in the median and were mostly too high, most of all in the magnets Fe and FeSn, at 1.7 and 2.6 times the measured."}, "notes": ["BoltzTraP2 interpolated the bands from 473 irreducible k-points. The sums over the Fermi surface are at 300 K, without spin–orbit coupling. The plasma frequency is Drude's, unscreened. All electrons are taken to have one mean free path λ, which isn't calculated. Correlations that make electrons heavier are left out."], "values": {"plasma_frequency_eV": 2.42, "rms_fermi_velocity_1e5_m_per_s": 4.01, "resistivity_times_mean_free_path_1e-16_ohm_m2": 35.8, "lowest_plasma_frequency_eV": 1.41, "highest_plasma_frequency_eV": 3.61, "resistivity_times_mean_free_path_along_best_axis_1e-16_ohm_m2": 17.0, "resistivity_times_mean_free_path_along_worst_axis_1e-16_ohm_m2": 85.1}, "structure": {"cell": {"a": 9.239, "b": 14.248, "c": 5.537, "beta": 107.73}, "sites": [["Ca", "8f", 0.118, 0.1705, 0.0645], ["Ca", "8f", 0.2024, 0.4286, 0.3523], ["Ru", "4e", 0, 0.001, 0.25], ["In", "4e", 0, 0.6355, 0.25]], "relaxed_in": "r²SCAN", "starting_structure": "a calculated one from the Alexandria database"}, "ground_state": {"method": "r²SCAN", "program": "dft", "energy_above_hull_meV_per_atom": 78, "magnetic_order": "none"}, "notes_on_the_results": {"notes": ["The plasma frequency is 3.61 eV along c, 1.63 along b and 1.41 normal to the bc plane, with a root mean square of 2.42. On their own k-mesh, these sums have 0.41 states per eV and atom at the Fermi level.", "The resistivity times λ is 17.0 × 10⁻¹⁶ Ω m² along c, 75.0 along b and 85.1 normal to the bc plane, with a harmonic mean of 35.8."]}, "run_times": {"this_property": ["r²SCAN single point with band energies, 5 runs (12 atoms, 147 k-points): from 12 s (bands at 69 k-points) to 45 s (bands at 320 k-points) on 16 vCPUs (AMD EPYC), summing to 2.4 min.", "BoltzTraP2, band interpolation and Boltzmann transport, 3 runs (12 atoms): from 2 s (7 bands, 69 irreducible k-points) to 3 s (8 bands, 473 irreducible k-points) on 4 vCPUs (Intel Xeon), summing to 8 s.", "Together these used 38 vCPU-minutes."]}}